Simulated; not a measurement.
{"material": "amorphous SiO₂/largely crystalline HfO₂ with an oxide layer of 75% Ba and 25% V", "family": "dipole layers between amorphous silica and largely crystalline hafnia", "design": {"dopant": "V", "codopant": "Ba", "share": 75}, "added_cations_1e14_per_cm2": {"Ba": 5.44, "V": 1.81}, "method": "Learned potentials made this structure. NEP89 quenched the two films, and PET-MAD relaxed them, and then, with every mass set to 25 u, melted the middle of the stack at 5000 K, held it at 3200 K for 4.5 ps, cooled it to 1400 K in 9 ps and then to 100 K, and relaxed it. r²SCAN at 500 eV (PAW, Γ point, dipole correction) then relaxed it for up to 12 steps, towards 0.12 eV/Å. Atoms tagged 0 stayed where the potentials put them, and those tagged 2 moved as one body. The undoped stacks' and crystalline oxides' values were calculated beforehand in the DFT code, with the same PAW files. A threshold shift is the vacuum step of a blank, which is the same stack with a layer of HfO₂, less this stack's.", "check_against_measurements": "This method missed its check: for six elements, differences between mean shifts were 0.32 V off, where 0.25 was allowed and predicting no change gives 0.44. That supports a large change's direction, and not its size. The other quantities are unchecked. No measured shift was compared for Ba. No measured shift was compared for V.", "limits": "There is no silicon channel, gate metal or fixed charge, and the layer was put at the interface by hand. The potentials have no explicit long-range electrostatics. PET-MAD's energies favour large dipoles more than r²SCAN's do, so it probably exaggerates differences between layers. The slab's free faces can set its gap. The melt's height is fixed by an assumed volume for each oxide, which the added thickness mostly repeats.", "note": "This is one small glass. Its step scatters from glass to glass by 0.6 to 1.2 V, depending on the layer, so only the mean of many is a prediction. A state's shares are as the DFT code divides it among the atoms, and another division would give other shares.", "zero_of_the_shifts": "The blank only adds HfO₂ to HfO₂, which should shift nothing, yet its vacuum step lies 0.26 ± 0.05 V from that of the stack with no layer, for an unknown cause. So the zero of these shifts is unsure by about that much, and those from the blank were mostly more negative than the measured ones.", "threshold_shift_of_all_cells_V": {"mean": -1.229, "standard_error": 0.091, "cells": 128, "mean_from_the_stack_with_no_layer": -0.965}, "r2SCAN": {"vacuum_step_hafnia_less_silica_eV": -0.785, "slab_gap_eV": 1.886, "highest_filled_state_shares": {"O": 0.95, "Si": 0.02, "Hf": 0.01, "Ba": 0.01, "V": 0.0}, "lowest_empty_state_shares": {"O": 0.27, "Si": 0.0, "Hf": 0.03, "Ba": 0.0, "V": 0.7}, "threshold_shift_V": -1.142, "largest_force_left_eV_per_angstrom": 0.304, "dopants": {"Ba": {"effective_coordination_number": 5.39, "oxygen_bond_angstrom": 2.697, "share_of_its_oxygens_on_Si": 0.57, "share_of_its_oxygens_on_Hf": 0.53}, "V": {"effective_coordination_number": 4.14, "oxygen_bond_angstrom": 1.753, "share_of_its_oxygens_on_Si": 0.0, "share_of_its_oxygens_on_Hf": 0.89}}, "Si_O_Si_bridges": 43, "oxygens_on_one_Si": 10, "O_O_bonds": 0}, "structure_from_the_learned_potentials": {"cell_angstrom": [10.5, 10.5, 30.0], "elements": "O O O O Si O O Si Si Si O O Si O O O O Si Si O O O O O Si Si O Si O O O O O Si Si Si O Si Si Si Si O O O O O O Si O O O O O O O O O O Si Si Si O O Si O O Si O O O Si O O O O O Hf O O Hf O O O O Hf O O O O O O O Hf O Hf O Hf O O Hf O O Hf Hf Hf Hf O Hf Hf O O Hf O O Hf O O O O O O Hf Hf O Hf O O O O O Hf Hf Hf O O Hf O Hf O O Hf O O O O O Ba V O O Ba O Ba O V Ba O O Ba O O Ba O", "tags": "1011010000011000100100010110010101111111100011011001010111101110100100012111122221221221111122111222111211122112121221212111211212122222122112221111111111111111111", "positions_angstrom": [[2.976, 7.149, 9.743], [8.428, 9.501, 7.543], [1.499, 10.457, 10.211], [0.709, 6.729, 13.358], [6.46, 1.243, 6.066], [0.569, 8.97, 18.645], [7.334, 5.438, 5.783], [0.918, 10.482, 6.58], [5.293, 10.36, 8.311], [8.407, 6.592, 6.242], [3.147, 2.494, 6.149], [9.573, 7.292, 15.73], [6.818, 8.069, 11.28], [2.041, 4.934, 6.119], [6.105, 4.55, 8.033], [6.341, 0.931, 7.659], [5.076, 10.364, 9.915], [0.314, 2.493, 8.393], [7.405, 8.448, 8.238], [5.329, 7.517, 10.873], [0.814, 1.424, 7.303], [8.409, 8.034, 5.411], [5.873, 8.886, 7.85], [4.576, 5.104, 10.332], [0.693, 5.272, 6.987], [5.155, 10.407, 11.554], [5.48, 1.467, 11.961], [3.574, 0.929, 6.194], [9.287, 2.164, 8.786], [5.369, 2.744, 9.739], [3.861, 0.274, 7.67], [3.771, 10.103, 12.315], [2.281, 0.068, 5.682], [0.497, 9.504, 9.358], [4.472, 0.917, 15.468], [1.814, 5.794, 12.539], [3.308, 6.425, 12.23], [1.411, 6.729, 9.708], [9.042, 1.148, 10.044], [0.255, 6.442, 14.939], [2.649, 0.392, 13.237], [7.872, 6.982, 7.734], [10.147, 10.115, 5.632], [5.003, 0.852, 5.396], [7.658, 7.067, 12.15], [0.463, 8.01, 9.948], [0.218, 3.897, 7.652], [6.414, 2.358, 10.942], [2.057, 1.562, 12.196], [9.927, 5.966, 6.216], [1.153, 6.205, 8.215], [6.399, 9.476, 12.031], [7.592, 0.254, 5.406], [2.04, 4.427, 13.308], [3.555, 4.084, 8.16], [7.513, 1.278, 10.432], [1.678, 9.926, 13.986], [6.943, 3.619, 11.728], [1.153, 1.399, 10.896], [6.264, 4.364, 6.401], [4.068, 6.59, 10.792], [9.548, 10.177, 9.635], [1.12, 5.718, 10.989], [4.898, 4.13, 9.073], [10.052, 1.566, 11.274], [6.743, 2.852, 5.951], [3.355, 4.049, 6.534], [1.31, 2.503, 9.689], [0.94, 9.397, 7.784], [4.732, 4.597, 5.846], [8.635, 9.6, 5.933], [7.514, 8.429, 9.841], [4.544, 9.5, 22.788], [5.663, 5.988, 18.929], [7.647, 0.952, 16.863], [5.849, 4.212, 20.696], [8.645, 5.507, 16.509], [7.313, 0.754, 24.548], [2.015, 9.498, 22.582], [0.773, 2.5, 24.17], [7.313, 7.756, 24.56], [8.419, 6.01, 18.685], [7.313, 4.249, 24.554], [4.87, 4.254, 24.597], [4.388, 0.674, 19.034], [4.87, 7.748, 24.599], [4.548, 2.502, 22.783], [8.442, 7.638, 20.962], [8.336, 0.801, 20.855], [8.465, 4.385, 20.882], [2.934, 4.267, 20.923], [4.459, 7.457, 17.082], [6.018, 2.501, 24.177], [9.792, 9.5, 22.791], [4.39, 4.282, 19.233], [5.664, 9.499, 18.767], [7.028, 2.449, 20.465], [4.871, 0.753, 24.599], [7.264, 6.009, 22.599], [6.017, 9.5, 24.18], [9.942, 5.003, 14.91], [3.21, 7.757, 20.892], [6.66, 2.571, 16.934], [0.768, 6.001, 24.173], [1.913, 2.292, 20.54], [1.749, 9.452, 20.359], [8.34, 9.106, 18.863], [3.43, 7.75, 23.068], [6.012, 6.001, 24.18], [0.204, 3.19, 19.84], [7.598, 3.97, 15.971], [8.677, 7.752, 23.082], [0.758, 0.677, 20.36], [7.263, 9.502, 22.595], [7.045, 5.988, 20.43], [4.547, 6.003, 22.78], [10.125, 4.254, 24.601], [4.621, 5.801, 14.96], [2.066, 7.754, 24.546], [3.072, 2.572, 18.964], [9.793, 6.004, 22.787], [1.896, 6.128, 20.541], [7.076, 9.545, 20.381], [3.947, 0.928, 17.019], [3.433, 4.252, 23.065], [5.637, 2.492, 18.756], [9.988, 4.244, 17.538], [2.02, 2.503, 22.582], [5.859, 0.762, 20.533], [2.066, 4.248, 24.539], [4.514, 7.762, 19.198], [3.435, 0.751, 23.065], [8.681, 4.253, 23.08], [10.126, 0.752, 24.6], [9.796, 2.504, 22.787], [0.772, 9.498, 24.172], [0.65, 7.802, 20.873], [8.683, 0.752, 23.077], [2.066, 0.749, 24.536], [3.168, 9.448, 18.903], [9.728, 7.66, 19.384], [2.017, 6.007, 22.586], [10.124, 7.749, 24.604], [7.268, 2.506, 22.593], [3.32, 1.446, 14.373], [3.133, 5.994, 18.995], [4.674, 3.785, 13.239], [9.551, 4.237, 19.21], [4.642, 4.403, 17.151], [1.576, 6.38, 15.833], [9.682, 0.765, 18.353], [5.518, 2.165, 15.332], [8.963, 5.054, 12.263], [4.912, 9.937, 15.127], [5.176, 5.996, 16.481], [2.382, 8.845, 16.153], [3.242, 0.706, 20.875], [5.95, 7.781, 20.662], [7.017, 9.092, 16.114], [0.192, 5.728, 19.572], [6.852, 6.476, 16.33], [2.042, 3.935, 15.943], [8.143, 3.034, 18.8]]}, "structure_after_r2SCAN": {"cell_angstrom": [10.5, 10.5, 30.0], "elements": "O O O O Si O O Si Si Si O O Si O O O O Si Si O O O O O Si Si O Si O O O O O Si Si Si O Si Si Si Si O O O O O O Si O O O O O O O O O O Si Si Si O O Si O O Si O O O Si O O O O O Hf O O Hf O O O O Hf O O O O O O O Hf O Hf O Hf O O Hf O O Hf Hf Hf Hf O Hf Hf O O Hf O O Hf O O O O O O Hf Hf O Hf O O O O O Hf Hf Hf O O Hf O Hf O O Hf O O O O O Ba V O O Ba O Ba O V Ba O O Ba O O Ba O", "tags": "1011010000011000100100010110010101111111100011011001010111101110100100012111122221221221111122111222111211122112121221212111211212122222122112221111111111111111111", "positions_angstrom": [[3.079, 7.163, 9.638], [8.428, 9.501, 7.543], [1.531, 10.509, 10.192], [0.863, 6.879, 13.183], [6.46, 1.243, 6.066], [0.975, 8.831, 18.266], [7.334, 5.438, 5.783], [0.918, 10.482, 6.58], [5.293, 10.36, 8.311], [8.407, 6.592, 6.242], [3.147, 2.494, 6.149], [9.764, 7.403, 15.544], [6.878, 8.114, 11.262], [2.041, 4.934, 6.119], [6.105, 4.55, 8.033], [6.341, 0.931, 7.659], [5.09, 10.354, 9.906], [0.314, 2.493, 8.393], [7.405, 8.448, 8.238], [5.458, 7.483, 10.771], [0.814, 1.424, 7.303], [8.409, 8.034, 5.411], [5.873, 8.886, 7.85], [4.603, 5.1, 10.33], [0.693, 5.272, 6.987], [5.147, 10.436, 11.538], [5.525, 1.478, 11.928], [3.574, 0.929, 6.194], [9.287, 2.164, 8.786], [5.37, 2.734, 9.718], [3.861, 0.274, 7.67], [3.726, 10.138, 12.215], [2.281, 0.068, 5.682], [0.545, 9.521, 9.367], [4.767, 0.862, 15.178], [1.939, 5.864, 12.451], [3.397, 6.557, 12.153], [1.506, 6.75, 9.667], [9.061, 1.132, 10.034], [0.418, 6.552, 14.747], [2.688, 0.487, 13.191], [7.872, 6.982, 7.734], [10.147, 10.115, 5.632], [5.003, 0.852, 5.396], [7.742, 7.246, 12.254], [0.578, 8.034, 9.97], [0.218, 3.897, 7.652], [6.454, 2.351, 10.89], [2.085, 1.655, 12.162], [9.927, 5.966, 6.216], [1.153, 6.205, 8.215], [6.398, 9.499, 12.01], [7.592, 0.254, 5.406], [2.169, 4.509, 13.226], [3.555, 4.084, 8.16], [7.525, 1.235, 10.4], [1.684, 10.104, 13.996], [7.035, 3.622, 11.622], [1.17, 1.442, 10.882], [6.264, 4.364, 6.401], [4.149, 6.621, 10.722], [9.586, 10.166, 9.634], [1.254, 5.707, 10.912], [4.898, 4.13, 9.073], [10.065, 1.566, 11.263], [6.743, 2.852, 5.951], [3.355, 4.049, 6.534], [1.306, 2.55, 9.681], [0.94, 9.397, 7.784], [4.732, 4.597, 5.846], [8.635, 9.6, 5.933], [7.593, 8.453, 9.836], [4.937, 9.379, 22.419], [6.025, 5.894, 18.563], [8.043, 0.771, 16.301], [6.245, 4.089, 20.3], [8.81, 5.542, 16.235], [7.706, 0.633, 24.178], [2.408, 9.377, 22.212], [1.166, 2.379, 23.801], [7.706, 7.635, 24.19], [8.734, 5.948, 18.341], [7.706, 4.128, 24.184], [5.263, 4.133, 24.227], [4.791, 0.554, 18.71], [5.262, 7.627, 24.23], [4.941, 2.381, 22.414], [8.834, 7.5, 20.61], [8.73, 0.694, 20.502], [8.878, 4.233, 20.478], [3.331, 4.148, 20.554], [4.697, 7.403, 16.801], [6.411, 2.38, 23.807], [10.184, 9.379, 22.421], [4.769, 4.174, 18.848], [6.038, 9.388, 18.5], [7.441, 2.336, 20.088], [5.264, 0.632, 24.23], [7.657, 5.888, 22.229], [6.41, 9.379, 23.81], [10.069, 5.144, 14.607], [3.586, 7.626, 20.534], [7.1, 2.392, 16.563], [1.161, 5.88, 23.803], [2.3, 2.177, 20.162], [2.118, 9.338, 19.998], [8.764, 9.033, 18.588], [3.823, 7.63, 22.698], [6.405, 5.88, 23.81], [0.628, 3.029, 19.3], [7.843, 3.959, 15.687], [9.07, 7.631, 22.712], [1.148, 0.565, 19.94], [7.656, 9.381, 22.225], [7.417, 5.885, 20.069], [4.94, 5.882, 22.41], [10.518, 4.133, 24.232], [4.831, 5.949, 14.597], [2.459, 7.633, 24.176], [3.456, 2.48, 18.586], [10.186, 5.883, 22.417], [2.261, 6.004, 20.178], [7.469, 9.441, 20.048], [4.319, 0.769, 16.728], [3.826, 4.131, 22.695], [6.033, 2.373, 18.345], [10.268, 4.246, 17.135], [2.413, 2.382, 22.212], [6.252, 0.689, 20.197], [2.459, 4.127, 24.17], [4.903, 7.672, 18.884], [3.828, 0.63, 22.696], [9.074, 4.132, 22.71], [10.519, 0.631, 24.23], [10.188, 2.383, 22.418], [1.164, 9.377, 23.802], [1.023, 7.686, 20.502], [9.076, 0.631, 22.707], [2.459, 0.628, 24.166], [3.552, 9.343, 18.573], [10.101, 7.553, 19.018], [2.41, 5.886, 22.217], [10.517, 7.628, 24.234], [7.661, 2.386, 22.223], [3.524, 1.483, 14.24], [3.47, 5.852, 18.627], [4.748, 3.791, 13.173], [9.931, 4.1, 18.822], [4.901, 4.416, 16.739], [1.732, 6.43, 15.641], [10.066, 0.576, 17.887], [5.83, 2.084, 15.022], [9.044, 5.107, 12.154], [5.139, 9.911, 14.691], [5.431, 6.02, 16.11], [2.687, 8.835, 15.988], [3.626, 0.614, 20.516], [6.342, 7.651, 20.34], [7.516, 9.061, 14.844], [0.543, 5.582, 19.236], [7.094, 6.555, 15.885], [2.19, 4.019, 15.922], [8.55, 2.851, 18.388]]}, "run_times": ["melt and quench of 2 cells with the learned potential PET-MAD, 64 runs (163 atoms): 2,195 to 5,053 s each on 4 vCPUs (AMD EPYC, Intel Xeon).", "r²SCAN relaxation, 128 runs (163 atoms): 127 to 901 s each on 16 vCPUs (AMD EPYC, Intel Xeon).", "HSE06 single point, 4 runs (163 atoms): 440 to 866 s each on 16 vCPUs (AMD EPYC, Intel Xeon)."]}